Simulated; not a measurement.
{"formula": "K3AlO3", "space_group": "C2/m", "property": "spin–orbit splittings at the band edges", "method": {"name": "r²SCAN with spin–orbit coupling", "program": "dft", "known_error": "In our tests on 11 semiconductors with no atom heavier than tellurium, r²SCAN's split-off energies were typically 5% under the measured ones (in Carrier and Wei, arXiv:cond-mat/0403409), while its gaps are usually too narrow, and its spin splittings have had only one test against measurement (Sakano et al., arXiv:1205.3005)."}, "notes": ["The bands, and so the gap, were made self-consistent with spin–orbit coupling, with no atom moved.", "The crystal has an inversion, which with time reversal keeps every level twofold, so no band's spins are split.", "Coordinates of k are in the reciprocal axes of the conventional cell.", "The remaining notes are on the crystal's structure and ground state.", "The gap in r²SCAN is typically 20 to 30% too narrow, by our tests."], "caution": "The crystal's structure or ground state is in some doubt; see the notes after the results.", "values": {"r²SCAN_gap_without_the_coupling_eV": 3.65, "r²SCAN_gap_with_the_coupling_eV": 3.65, "valence_top_at": "zone-boundary point k = (0, 1, 0.5)", "conduction_bottom_at": "Γ", "valence_spin_splitting_meV": 0, "valence_spin_splitting_coefficient_α_eV_Å": 0, "conduction_spin_splitting_meV": 0, "conduction_spin_splitting_coefficient_α_eV_Å": 0}, "structure": {"cell": {"a": 6.977, "b": 10.969, "c": 6.433, "beta": 102.7}, "sites": [["K", "4g", 0, 0.1952, 0], ["K", "4h", 0, 0.2659, 0.5], ["K", "4i", 0.3718, 0, 0.1472], ["Al", "4i", 0.1623, 0, 0.6455], ["O", "4i", 0.0993, 0, 0.3541], ["O", "8j", 0.2171, 0.3687, 0.2378]], "relaxed_in": "r²SCAN", "starting_structure": "a calculated one from the Materials Project"}, "ground_state": {"method": "r²SCAN", "program": "dft", "energy_above_hull_meV_per_atom": 0, "magnetic_order": "none"}, "notes_on_the_results": {"notes": ["Without the coupling, neither edge is a threefold level that lies clear of the other bands, so no split-off energy is given.", "The remaining notes are on the crystal's structure and ground state.", "Learned potentials relaxed some other structures of this formula and put them higher, and DFT didn't calculate them, so one may still be lower."]}, "run_times": {"this_property": ["r²SCAN+SOC single point with band energies (14 atoms, 48 k-points, with a search for the band edges over many further k-points): 13 s on 16 vCPUs (AMD EPYC)."]}}